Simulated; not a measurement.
{"formula": "Ag2ReF7", "space_group": "C2/c", "property": "magnetic ordering temperature, exchange couplings and magnons", "method": {"name": "r²SCAN fit to collinear orders' energies, with a classical Monte Carlo", "program": "The DFT code and UppASD 6.0.2", "known_error": "On insulators in our tests, it came within a quarter of the measured ordering temperature for 8 of 17, and was mostly too high."}, "notes": ["The couplings are from the energies of collinear orders, with the relaxed crystal held. 16 runs were made, in cells of up to 40 atoms. The k-meshes have 18 to 36 points.", "The magnons are from linear spin-wave theory without anisotropy.", "The Curie–Weiss temperature is much rougher than an ordering temperature, and can have the wrong sign where couplings compete.", "A coupling's neighbours are the number of such pairs that an atom of its first site has, on average.", "With the same couplings, quantum spins S would have mean-field and Curie–Weiss temperatures (S + 1)/S times as large as these classical ones.", "The values leave out spin–orbit coupling.", "The remaining notes are on the crystal's structure and ground state.", "With spin–orbit coupling a gap in r²SCAN is usually too narrow, so it needn't be nearer the real one than the gap without.", "The magnetic orders were compared without spin–orbit coupling, which is strong on Re, and can change which is lowest.", "r²SCAN can choose the wrong magnetic order, or give one to a crystal that really has none."], "caution": "Some of these results are doubtful; see the notes after them.", "structure": {"cell": {"a": 12.986, "b": 6.303, "c": 8.854, "beta": 129.51}, "sites": [["Ag", "8f", 0.1883, 0.0696, 0.2729], ["Re", "4e", 0, 0.6118, 0.25], ["F", "4e", 0, 0.9209, 0.25], ["F", "8f", 0.0884, 0.3451, 0.0258], ["F", "8f", 0.1157, 0.3633, 0.3744], ["F", "8f", 0.161, 0.3137, 0.7885]], "relaxed_in": "r²SCAN", "starting_structure": "a calculated one from the Alexandria database"}, "values": {"neel_temperature_K": 4.7, "mean_field_temperature_K": 20, "curie_weiss_temperature_K": -23, "model_keeps_the_order": true, "magnon_bandwidth_meV": 5.7, "fastest_magnon_speed_km_per_s": 3.6, "slowest_magnon_speed_km_per_s": 0.1, "mean_spins_with_what_they_induce_μB": {"Re": 2.0}, "chief_couplings": [{"pair": "Re–Re", "distance_Å": 4.65, "neighbours": 2, "spins": "opposed", "J_meV": -2.53}, {"pair": "Re–Re", "distance_Å": 5.31, "neighbours": 2, "spins": "opposed", "J_meV": -0.05}, {"pair": "Re–Re", "distance_Å": 6.3, "neighbours": 2, "spins": "parallel", "J_meV": -0.12}, {"pair": "Re–Re", "distance_Å": 6.6, "neighbours": 2, "spins": "opposed", "J_meV": -0.09}, {"pair": "Re–Re", "distance_Å": 6.78, "neighbours": 2, "spins": "opposed", "J_meV": -0.12}, {"pair": "Re–Re", "distance_Å": 7.22, "neighbours": 4, "spins": "parallel", "J_meV": 0.02}, {"pair": "Re–Re", "distance_Å": 7.57, "neighbours": 4, "spins": "parallel", "J_meV": -0.04}]}, "ground_state": {"method": "r²SCAN", "program": "dft", "energy_above_hull_meV_per_atom": 4, "magnetic_order": "antiferromagnetic"}, "notes_on_the_results": {"notes": ["They are fitted to E = −Σ J e·e over pairs of unit vectors, so a positive J favours parallel spins. There are 7 couplings, out to 7.6 Å, which take in those of longer bonds. The fit misses the energies by 0.00 meV per spin, where those energies span 5.6 meV per spin.", "All of one atom's couplings add up to: Re +5.24 meV. In such a sum each counts as positive where it favours this order. In the model, parallel spins lie 5.6 meV per spin above this order, with the structure held.", "In the model this order is stable against every small turn, so no spiral, canting or other order lies lower.", "In one direction its order has next to no stiffness, since its layers or chains are hardly coupled or since couplings cancel, and a lone layer or chain of such spins never quite orders. So the Monte Carlo's figure is only an estimate: the temperature at which the order spreads across the finite sample that was simulated, or across one of its layers. Whether and where the real crystal orders would depend on its anisotropy and on quantum fluctuations, which are left out.", "The remaining notes are on the crystal's structure and ground state.", "Without a U, the gap in r²SCAN of a compound with moments on an open d shell can be several times too narrow."]}, "run_times": {"this_property": ["r²SCAN single point, 2 runs (20 atoms, 36 k-points, spin-polarised): 12 to 33 s each on 4 vCPUs (Intel Xeon).", "r²SCAN single point, 14 runs (40 atoms, spin-polarised): from 11 s (18 k-points) to 34 s (24 k-points) on 16 vCPUs (Intel Xeon), summing to 4.2 min.", "UppASD, classical Heisenberg Monte Carlo temperature scan with the model's ground state and spin waves (2 spins and 18 couplings per cell, supercells of some thousands of spins): 29 s on 16 vCPUs (AMD EPYC).", "Together these used 78 vCPU-minutes."]}}